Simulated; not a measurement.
{"formula": "RbReH2Cl8", "space_group": "P-1", "property": "refractive index and optical absorption", "method": {"name": "r²SCAN+rVV10 by independent particles, moved to HSE06's gap, without excitons, local fields, phonons or spin–orbit coupling", "program": "dft", "known_error": "Our tests don't cover a spectrum that fails its checks."}, "notes": ["Coordinates of k are in the reciprocal axes of the conventional cell.", "The remaining notes are on the crystal's structure and ground state.", "Without a U, the gap in r²SCAN+rVV10 of a compound with moments on an open d shell can be several times too narrow.", "The magnetic orders were compared without spin–orbit coupling, which is strong on Re, and can change which is lowest.", "r²SCAN+rVV10 can choose the wrong magnetic order, or give one to a crystal that really has none."], "caution": "Some of these results are doubtful; see the notes after them.", "structure": {"cell": {"a": 6.012, "b": 6.017, "c": 8.885, "alpha": 76.97, "beta": 77.71, "gamma": 78}, "sites": [["Rb", "1a", 0, 0, 0], ["Re", "1b", 0, 0, 0.5], ["H", "2i", 0.4733, 0.7069, 0.2711], ["Cl", "2i", 0.0812, 0.2547, 0.6309], ["Cl", "2i", 0.1662, 0.2126, 0.2629], ["Cl", "2i", 0.3538, 0.7709, 0.5243], ["Cl", "2i", 0.5319, 0.6897, 0.1238]], "relaxed_in": "r²SCAN+rVV10", "starting_structure": "a calculated one from the Alexandria database"}, "values": {"refractive_index_at_589_nm": null, "onset_of_direct_absorption_at_1_per_μm_eV": null}, "ground_state": {"method": "r²SCAN+rVV10", "program": "dft", "energy_above_hull_meV_per_atom": 30, "magnetic_order": "ferromagnetic", "kind_of_order_is_decided_in_this_method": false}, "notes_on_the_results": {"notes": ["The unshifted direct gap is under 0.15 eV. The dipoles grow as one over that gap, and a shift doesn't shrink them, so the absorption near the edge can be far too high. So none of the figures in these notes is given as a value.", "Optical spectrum by independent particles, in the DFT code with r²SCAN+rVV10, without excitons, local fields, phonons or spin–orbit coupling. Every transition is moved up by 0.84 eV, which makes the least direct gap 0.97 eV, as in HSE06. That is also its band gap, to within 0.02 eV.", "The transition across r²SCAN+rVV10's least direct gap, at a point near k = (0.12, 0.24, 0.48), is weak: its Kane energy 2|p|²/m is 0.09 eV, as a mean over polarisations. No transition at that point up to 3.0 eV higher has a mean Kane energy of 1 eV. But absorption is strong just above that gap, from transitions at other k-points, so this one doesn't describe the edge, which is given no Kane energy.", "Averaged over polarisations, absorption reaches 1 per μm (10⁴ cm⁻¹) at 0.97 eV, which is 0.01 eV above the band gap of 0.96 eV, and 10 per μm at 0.98 eV. At 589 nm (2.10 eV) it is under 0.01 per μm.", "Some polarisation reaches 1 per μm at 0.97 eV, and at 1.20 eV all of them do, a spread of 0.23 eV. The first polarisation lies at 17° from b and the last nearly perpendicular to the ab plane, 88° apart.", "Up to 8 eV, the mean ε₂, smoothed by 0.1 eV, has 5 peaks, of which the lowest in energy and the most prominent are 12 at 1.1 eV, 2.0 at 3.1 eV, 3.4 at 4.2 eV and 2.4 at 6.5 eV.", "With the ions held, the mean permittivity is 6.30 in the static limit, for a long-wave index of 2.51 and a birefringence of 0.972. At 589 nm the mean refractive index is 1.88 (1.61 at 14° from b, 1.93 nearly perpendicular to the bc plane and 2.07 at 10° from c), with a birefringence of 0.458. That photon's energy lies above the direct gap, so the index there is the real part of a complex one, and can change fast with the wavelength. The mean index rises by 0.2002 from 656 to 486 nm, for an Abbe number of 4.4, which doesn't count, since the crystal absorbs at or near those wavelengths.", "Sunlight (AM1.5G) offers 50.2 mA/cm² above the band gap of 0.96 eV, of which a film 500 nm thick on a mirror, with no reflection at its front, absorbs 34.5. With only the radiative loss of a perfect absorber with that gap, the film's efficiency would be 21.2%.", "The shift exceeds the gap that it corrects, so the strength of the absorption near the edge is uncertain. In a magnet one shift for all transitions is crude, and those within an ion's own shell, which colour many such crystals, are missing. Local fields would lower the index and the absorption most for light polarised perpendicular to its layers. If p, d or f levels of Re form a band edge, spin–orbit coupling mixes them, which can brighten a weak or forbidden transition, though not one that parity forbids, and can shrink the spread between polarisations.", "The remaining notes are on the crystal's structure and ground state.", "The magnetic order is undecided, since the lowest states are too close to rank with confidence."]}, "run_times": {"this_property": ["HSE06 single point with band energies, 3 runs (12 atoms, 32 k-points, spin-polarised): from 41 s (bands at 7 k-points) to 66 s (bands at 8 k-points) on 16 vCPUs (Intel Xeon), summing to 2.6 min.", "PBEsol+U single point, 5 runs (12 atoms, 12 k-points, spin-polarised): 6 to 9 s each on 4 vCPUs, summing to 37 s.", "PBEsol+U search for the lowest filling of the orbitals (12 atoms, 12 k-points, spin-polarised, light settings): 37 s on 4 vCPUs (AMD EPYC).", "r²SCAN+rVV10 single point with independent-particle optics (12 atoms, 144 k-points, 72-point k-mesh for the optics, 103 bands, k·p interpolation between the k-points, spin-polarised): 53 s on 16 vCPUs (Intel Xeon).", "r²SCAN+rVV10 single point with independent-particle optics (12 atoms, 144 k-points, 1 k-point for the optics, 21 empty bands, spin-polarised): 47 s on 16 vCPUs (Intel Xeon).", "Together these used 73 vCPU-minutes."]}}